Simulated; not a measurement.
{"formula": "Ag2P3", "space_group": "C2/m", "property": "point defect", "of": {"defect": "Si on P's site", "site": ["P", "4i", 0.32, 0, 0.0256]}, "method": {"name": "HSE06 supercell at one k-point, with the atoms held where r²SCAN left them after a search in PBEsol, and corrected for its size", "program": "VASP 6.6.1, with our DFT code for the band gap and the permittivities, and pydefect 0.10.1 for the correction", "known_error": "Only two deep acceptors' levels were checked, which were 0.06 and 0.13 eV deeper than measured."}, "notes": ["Charges from +1 to −1 were calculated, in a supercell of 50 atoms whose images lie 9.8 Å apart. There, at one mean-value k-point, away from Γ, VASP relaxed nine defect structures with PBEsol, and then, with r²SCAN, the best at each charge that the defect held. A relaxation stops, often at its first step in the second functional, once it is predicted to gain under 4 meV more in the first or 8 meV in the second, and that gain is counted. One that runs out of steps may have up to 50 meV left. The size correction (after Kumagai and Oba) uses a static permittivity of 13.4 to 17.9 by axis. Of two sites it is on the one that is lowest at a charge of −1, by 0.28 eV in PBEsol. Its other charges were started only there, and on another site its levels may differ.", "Only the nearest neighbours are listed, so longer bonds may be left out."], "caution": "Some of these results are doubtful; see the notes after them.", "values": {"host_band_gap_eV": 1.02, "stable_charges": [0, -1], "transition_levels": [{"charges": "0/-1", "above_valence_band_eV": null, "below_conduction_band_eV": null}]}, "structure": {"cell": {"a": 5.984, "b": 14.839, "c": 4.681, "beta": 109.64}, "sites": [["Ag", "4e", 0.25, 0.25, 0], ["Ag", "4h", 0, 0.1007, 0.5], ["P", "4i", 0.32, 0, 0.0256], ["P", "8j", 0.1698, 0.3814, 0.6846]], "relaxed_in": "r²SCAN", "starting_structure": "a calculated one, made by putting other elements into a structure from the Materials Project or the Crystallography Open Database and relaxing it with the learned potential PET-OMat"}, "ground_state": {"method": "r²SCAN", "program": "our DFT code", "energy_above_hull_meV_per_atom": 14, "magnetic_order": "none"}, "notes_on_the_results": {"notes": ["VASP then ran HSE06 on two of the defect's structures and on the perfect cell, with the atoms held. Those are the states that were stable in r²SCAN or might become so, and the hybrid hasn't tested any other charge. The valence-band top is the perfect cell's highest level, moved by r²SCAN's step from its k-point to the true top, and the gap of 1.0 eV is HSE06's by our DFT code.", "A carrier is widely spread in the hybrid. In so small a cell its exchange with itself and the size correction then make its level too deep, so that isn't settled. In our tests such acceptors came out 0.15 to 0.35 eV deeper than measured.", "As the Fermi level rises through the gap, the defect's charge goes from 0 to −1. (0/−1) isn't settled, and came out 0.47 eV above the valence-band top and 0.55 eV below the conduction-band bottom. No positive state was found to be stable in the gap.", "Counting from the valence-band top, the study from r²SCAN's energies, in the same gap, has (0/−1) shallow, about 0.032 eV from the valence-band top by a hydrogen-like model.", "At a charge of −1, it has 3 P at 2.26 to 2.30 Å and 2 Ag at 2.70 to 2.73 Å, where P had 3 P at 2.21 to 2.25 Å. At a charge of 0, with one unpaired electron and 34% of the atoms' spin on one Si and two Ag, it has 3 P at 2.26 to 2.29 Å and 2 Ag at 2.72 to 2.75 Å, where P had 3 P at 2.21 to 2.25 Å.", "At a charge of 0 a carrier has a wide orbital, which in so small a cell gains up to 0.13 eV too much by exchange with itself, so it may be bound that much less.", "The remaining notes are on the crystal's structure and ground state.", "At its size, the gap in r²SCAN is typically 20 to 40% too narrow, by our tests, and can be under half the real one."]}, "run_times": {"this_property": ["Our DFT code, r²SCAN single point (10 atoms, 48 k-points): 8 s on 4 vCPUs (Intel Xeon Platinum 8488C).", "Our DFT code, HSE06 single point with band energies (10 atoms, 81 k-points, bands at 8 k-points): 2.7 min on 16 vCPUs (Intel Xeon).", "Our DFT code, r²SCAN single point with band energies (10 atoms, 108 k-points, bands at 4 k-points): 3 s on one H100 GPU.", "Our DFT code, r²SCAN DFPT Γ-point phonons, permittivity and Born charges with their ground state (10 atoms, 135 k-points, further k-points of its own for the field's response): 67 s on 16 vCPUs (AMD EPYC).", "pydefect, finite-size charge corrections, 9 runs: 2 to 3 s each on 4 vCPUs (AMD EPYC), summing to 25 s.", "Its runs, timed or not, include those on the perfect crystal, and the semilocal search for the defect's structures."]}}